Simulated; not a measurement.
{"formula": "LaScAl", "space_group": "P4/nmm", "property": "magnetic ground state among collinear orders", "method": {"name": "r²SCAN", "program": "dft", "known_error": "On metals with no moment on V to Ni or in an f shell in our tests, it told rightly whether a magnet has a net moment or is an antiferromagnet in 4 of 7, gave moments to 7 of 18 that have no magnetic order, and made weak magnets' moments several times too large. Its competing phases and elements may have used any of our builds. Put on one zero, their energies agreed within 0.13 meV per atom in nine of ten, but about one magnetic run in fifty ended in another state."}, "notes": ["The moments are spins alone, and a site's is that within a sphere whose radius is about 0.4 of its atom's shortest bond.", "The polarisation is averaged over about 0.1 eV.", "r²SCAN can give a metal moments that are too large, or that the real one lacks, and can choose the wrong order."], "caution": "Some of these results are doubtful; see the notes after them.", "values": {"magnetic_order": "ferromagnetic", "kind_of_order_is_decided_in_this_method": false, "net_moment_μB_per_formula_unit": 0.9, "magnetisation_T": 0.13, "site_moments_μB": {"La": 0.08, "Sc": 0.41}, "spin_polarisation_at_fermi_level_percent": 18, "list_of_orders": [{"order": "spins opposed in none of the Sc–Sc pairs at 3.17 Å and all at 10.98 Å", "energy_meV_per_magnetic_atom": -1.0}, {"order": "parallel spins", "energy_meV_per_magnetic_atom": 0}, {"order": "spins opposed in half of the Sc–Sc pairs at 3.17 Å and half at 10.98 Å (0.2 μB on Sc)", "energy_meV_per_magnetic_atom": 46}, {"order": "spins opposed in 1/4 of the Sc–Sc pairs at 3.17 Å and 3/4 at 10.98 Å (0.2 μB on Sc)", "energy_meV_per_magnetic_atom": 57}]}, "structure": {"origin_choice": 2, "cell": {"a": 3.555, "c": 12.624}, "sites": [["La", "2c", 0.25, 0.25, 0.137], ["Sc", "2c", 0.25, 0.25, 0.4234], ["Al", "2c", 0.25, 0.25, 0.6971]], "relaxed_in": "r²SCAN", "starting_structure": "a calculated one from the Alexandria database"}, "ground_state": {"method": "r²SCAN", "program": "dft", "energy_above_hull_meV_per_atom": 82}, "notes_on_the_results": {"notes": ["By their coarse meshes of k-points, the list's energies can be several meV off.", "The magnetic order is undecided, since the lowest states are too close to rank with confidence. One of them has opposed spins and no net moment, and the values are for another.", "No state is clearly lower than this one, of those found from eight collinear starts. The list's distances and energies, per Sc, are from rougher runs with fewer k-points, on the structure relaxed from parallel spins. With the full k-points, and relaxed only where that promised a gain, the best other state lies 0.2 meV per Sc lower. That is so slight that parallel spins are shown by convention. The list leaves out the state without moments, which lies at +107."]}}